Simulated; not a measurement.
{"material": "amorphous Mg₀.₈Nb₀.₂O₁.₁₁N₀.₁₂ on monolayer MoTe₂", "family": "amorphous insulators on monolayer channels", "design": {"channel": "MoTe2", "host": "Mg", "guest": "Nb", "share": 0.2, "nitrogen": 0.1}, "what": "one periodic stack of amorphous Mg₀.₈Nb₀.₂O₁.₁₁N₀.₁₂ and monolayer MoTe₂, with two interfaces", "formula": "Mg60Mo12Nb15H8N9O88Te24", "method": "A stack is periodic, with one perfect trigonal prismatic sheet of 12 formula units between the two faces of a film of the insulator. The film was melted and quenched alone by the learned potential PET-MAD, with every mass set to 25 u, and four hydrogens on each face, which extra anions balance (two H₂O in an oxide). Restraints kept it within 21 Å, the anions apart, and each hydrogen on an anion near its face. That potential, with D3's dispersion, laid the sheet on the film and set the stack's height. Then r²SCAN+rVV10 relaxed its atoms for up to about eight steps at Γ, and r²SCAN at one other k-point lined up the sheet and the film's middle by the potentials at their atoms. The insulator's edges are medians over 6 cells of the glass alone, which PET-MAD quenched and r²SCAN relaxed. They are from PBE0 with 1/ε∞ of exact exchange, in one snapshot of PET-MAD's zero-point and 300 K vibrations. The sheet is cut from the 2H crystal, as r²SCAN+rVV10 relaxes that. Its edges are the free sheet's in HSE06, each moved as spin–orbit coupling moves r²SCAN's. The code is our DFT code, but for the crystal, the spin–orbit shifts and the glass's ε∞, which are VASP's.", "check_against_measurements": {"summary": "This method failed its check, against 20 barriers for holes by photoemission on MoS₂ and WS₂ of one or more layers. A change of insulator was 1.31 eV off (root mean square), where 0.5 was allowed and predicting no change gives 1.28. The values were 1.0 eV off, and the worst, one each of TiO₂ and ZnO, 2.5 eV. Three changes of channel on silica were 0.95 eV off, against 0.57. Six conduction edges by internal photoemission were from 0.4 eV too low to 1.4 eV too high. These figures are from before hydrogen was tethered to the anions in the melt. The channel's gap, which the barrier for electrons subtracts, is unchecked, as are the density, the permittivity and the bonds.", "properties": {}}, "caveats": ["The barriers rest on the dipoles of the film's faces, which the potential and the assumed amount of hydrogen set, and the standard errors leave that out. The potential feels no long-range field, and nothing keeps a film unpolarised. So a stack's barriers are for the film's middle, between faces whose own can differ by 2 eV. An insulator that is grown on a sheet may meet it quite differently, and its screening of the sheet's gap isn't included.", "A stack has a gap if r²SCAN gives it over 0.3 eV at its one k-point. The others are averaged in, and the mean is unsound if they are the majority.", "By our own rule, a cell is partly crystallised if its cations' strongest Bragg peak is over half a perfect crystal's. Glassy ones have 0.15 to 0.4 of it, and some lie between.", "The hybrid's gaps of these glasses can miss those of real films by about 2 eV either way. Silica's is 9.9 eV against a measured 8.9 (Afanas'ev and Stesmans, 2000).", "The quick quench leaves defects in some films, such as molecules of water, or silicon with under four anions."], "this_stack": {"electron_barrier_ev": 2.313, "hole_barrier_ev": 1.723, "r2scan_gap_at_one_k_point_ev": 1.499}, "mean_of_all_stacks": {"electron_barrier_ev": 2.104, "hole_barrier_ev": 1.933, "percent_with_a_gap": 100.0}, "partly_crystallised": false, "strongest_bragg_peak_of_the_cations": 0.198, "closest_pair_across_without_hydrogen": {"atoms": "Te–O", "angstrom": 2.96}, "hydrogens_on_no_anion": 0, "oxygens_with_two_or_more_hydrogens": 0, "quench_ps": 15.6, "structure_from_learned_potential": {"lattice_angstrom": [[12.271, 0.0, 0.0], [-6.135, 10.627, 0.0], [0.0, 0.0, 25.851]], "sites_fractional": [["Mo", 0.2004, 0.6928, 0.0641], ["Te", 0.8671, 0.3593, 0.9969], ["Te", 0.8645, 0.3578, 0.1328], ["Mo", 0.3626, 0.0244, 0.0637], ["Te", 0.0302, 0.692, 0.996], ["Te", 0.0352, 0.6985, 0.1315], ["Mo", 0.1958, 0.1906, 0.0628], ["Te", 0.8615, 0.8586, 0.9939], ["Te", 0.8633, 0.8587, 0.1332], ["Mo", 0.364, 0.5251, 0.0634], ["Te", 0.0296, 0.1924, 0.9941], ["Te", 0.0312, 0.1911, 0.1341], ["Mo", 0.5299, 0.8583, 0.0644], ["Te", 0.1974, 0.5247, 0.9946], ["Te", 0.1998, 0.5266, 0.1344], ["Mo", 0.5324, 0.358, 0.0632], ["Te", 0.1977, 0.0257, 0.993], ["Te", 0.1958, 0.0256, 0.1329], ["Mo", 0.6975, 0.6905, 0.0641], ["Te", 0.3649, 0.3582, 0.9936], ["Te", 0.3638, 0.3562, 0.131], ["Mo", 0.8639, 0.026, 0.064], ["Te", 0.5317, 0.6924, 0.995], ["Te", 0.5298, 0.6903, 0.1334], ["Mo", 0.6963, 0.1908, 0.0641], ["Te", 0.3648, 0.8587, 0.9942], ["Te", 0.3645, 0.8594, 0.1339], ["Mo", 0.8636, 0.5258, 0.0649], ["Te", 0.5309, 0.1907, 0.9939], ["Te", 0.5296, 0.1905, 0.1333], ["Mo", 0.0304, 0.8623, 0.063], ["Te", 0.6988, 0.5241, 0.9941], ["Te", 0.6962, 0.5241, 0.1339], ["Mo", 0.034, 0.359, 0.0652], ["Te", 0.6962, 0.0246, 0.9946], ["Te", 0.6968, 0.0247, 0.1337], ["O", 0.1373, 0.9003, 0.2834], ["Mg", 0.6518, 0.6393, 0.4175], ["O", 0.796, 0.6363, 0.7182], ["O", 0.3187, 0.4462, 0.2505], ["Mg", 0.2863, 0.2763, 0.5778], ["Mg", 0.0512, 0.1299, 0.3635], ["Nb", 0.7599, 0.1157, 0.3934], ["O", 0.6203, 0.4967, 0.8699], ["O", 0.8537, 0.238, 0.2539], ["O", 0.3993, 0.7701, 0.8683], ["O", 0.5183, 0.4934, 0.7697], ["Mg", 0.0847, 0.0706, 0.532], ["N", 0.7211, 0.238, 0.4153], ["Mg", 0.7211, 0.0775, 0.7934], ["N", 0.9063, 0.7961, 0.6204], ["Mg", 0.1279, 0.2597, 0.4576], ["O", 0.7042, 0.4342, 0.6133], ["Mg", 0.2092, 0.8162, 0.7291], ["Mg", 0.233, 0.5739, 0.8708], ["Mg", 0.9115, 0.9278, 0.8318], ["Mg", 0.6915, 0.3793, 0.3834], ["O", 0.9025, 0.9185, 0.3614], ["O", 0.0381, 0.9845, 0.7727], ["O", 0.0667, 0.8357, 0.4149], ["N", 0.0237, 0.4923, 0.7404], ["Mg", 0.8206, 0.1838, 0.6382], ["Mg", 0.5403, 0.9792, 0.6036], ["O", 0.9164, 0.1876, 0.3532], ["O", 0.7911, 0.9205, 0.2689], ["O", 0.7812, 0.3754, 0.7156], ["O", 0.1623, 0.9709, 0.4995], ["O", 0.4525, 0.0439, 0.4589], ["O", 0.6926, 0.3701, 0.5085], ["O", 0.9085, 0.6996, 0.5067], ["O", 0.4679, 0.5469, 0.4388], ["Mg", 0.927, 0.4241, 0.8468], ["O", 0.1933, 0.084, 0.355], ["O", 0.0007, 0.3333, 0.6363], ["Nb", 0.4113, 0.8033, 0.8001], ["O", 0.1277, 0.7942, 0.5647], ["O", 0.024, 0.0899, 0.6719], ["Mg", 0.3255, 0.5079, 0.3914], ["O", 0.2886, 0.1551, 0.7402], ["Nb", 0.8813, 0.5459, 0.7437], ["O", 0.6431, 0.751, 0.3605], ["N", 0.2183, 0.6753, 0.6298], ["Mg", 0.4046, 0.4646, 0.6712], ["O", 0.2698, 0.2995, 0.6514], ["Mg", 0.4729, 0.5378, 0.2918], ["N", 0.846, 0.2326, 0.5443], ["Mg", 0.1957, 0.1066, 0.667], ["O", 0.0786, 0.6572, 0.3382], ["O", 0.9176, 0.5542, 0.2405], ["Mg", 0.0378, 0.8758, 0.3457], ["O", 0.8943, 0.7252, 0.311], ["Mg", 0.7845, 0.634, 0.8494], ["N", 0.1924, 0.7324, 0.481], ["Nb", 0.3474, 0.6711, 0.6679], ["O", 0.0911, 0.4066, 0.8409], ["Mg", 0.1719, 0.0744, 0.2722], ["Mg", 0.5695, 0.6985, 0.6114], ["N", 0.7902, 0.0526, 0.4552], ["O", 0.3407, 0.8336, 0.3468], ["Mg", 0.0988, 0.7611, 0.8293], ["O", 0.9645, 0.7981, 0.8666], ["O", 0.7497, 0.557, 0.4097], ["O", 0.2814, 0.8627, 0.8011], ["Mg", 0.9407, 0.8201, 0.734], ["O", 0.8062, 0.4483, 0.3264], ["Mg", 0.894, 0.1098, 0.2783], ["Nb", 0.7732, 0.7953, 0.3121], ["O", 0.2034, 0.5696, 0.4001], ["O", 0.2688, 0.6205, 0.7975], ["O", 0.8394, 0.2525, 0.8133], ["Mg", 0.6672, 0.3765, 0.845], ["O", 0.0369, 0.0781, 0.4415], ["Mg", 0.0569, 0.5089, 0.658], ["Mg", 0.2894, 0.75, 0.4167], ["O", 0.0877, 0.6191, 0.8735], ["Mg", 0.9136, 0.409, 0.2826], ["O", 0.6633, 0.6338, 0.5733], ["O", 0.1315, 0.5277, 0.5417], ["O", 0.3208, 0.3042, 0.8142], ["O", 0.0733, 0.1585, 0.2826], ["O", 0.5043, 0.3334, 0.6917], ["O", 0.7854, 0.1118, 0.7141], ["Mg", 0.4616, 0.9137, 0.4968], ["Mg", 0.918, 0.5935, 0.3774], ["Nb", 0.2516, 0.7033, 0.5545], ["Mg", 0.2692, 0.9848, 0.5612], ["O", 0.4238, 0.3676, 0.3292], ["Nb", 0.1884, 0.1229, 0.811], ["O", 0.0306, 0.3491, 0.4551], ["O", 0.183, 0.3303, 0.3742], ["O", 0.2676, 0.0541, 0.8449], ["O", 0.372, 0.5376, 0.8857], ["O", 0.5352, 0.9859, 0.8004], ["Nb", 0.3757, 0.2286, 0.3702], ["N", 0.2623, 0.5094, 0.7054], ["O", 0.5237, 0.3131, 0.4161], ["Mg", 0.0566, 0.7231, 0.2685], ["Mg", 0.0476, 0.341, 0.5584], ["Mg", 0.7301, 0.309, 0.5725], ["Mg", 0.7477, 0.608, 0.6413], ["O", 0.1503, 0.8971, 0.6766], ["O", 0.4249, 0.1097, 0.3493], ["Mg", 0.8583, 0.9334, 0.4394], ["Mg", 0.6861, 0.9409, 0.6823], ["Nb", 0.79, 0.0587, 0.5323], ["Mg", 0.4595, 0.4705, 0.8467], ["O", 0.2082, 0.0885, 0.5899], ["O", 0.6585, 0.6238, 0.2791], ["O", 0.0737, 0.1268, 0.8562], ["Mg", 0.3163, 0.9656, 0.2999], ["Mg", 0.8619, 0.3249, 0.471], ["O", 0.4001, 0.7172, 0.5301], ["Mg", 0.8045, 0.77, 0.5366], ["O", 0.337, 0.1051, 0.2507], ["O", 0.8989, 0.9698, 0.5408], ["O", 0.9644, 0.6053, 0.6551], ["O", 0.3552, 0.7895, 0.7213], ["O", 0.6474, 0.1706, 0.6252], ["N", 0.8374, 0.5187, 0.8123], ["Nb", 0.2164, 0.637, 0.3162], ["O", 0.3808, 0.6249, 0.3281], ["O", 0.7682, 0.3452, 0.8943], ["Mg", 0.171, 0.0407, 0.4313], ["Mg", 0.6415, 0.3074, 0.6675], ["Nb", 0.4468, 0.3112, 0.7585], ["Mg", 0.98, 0.2154, 0.829], ["Mg", 0.9083, 0.966, 0.6232], ["Nb", 0.0401, 0.7698, 0.6295], ["Mg", 0.4754, 0.0046, 0.389], ["O", 0.2134, 0.7019, 0.2541], ["Nb", 0.078, 0.7931, 0.4845], ["O", 0.0914, 0.452, 0.3058], ["O", 0.3967, 0.5818, 0.62], ["Mg", 0.1104, 0.281, 0.675], ["O", 0.5436, 0.7531, 0.7678], ["Nb", 0.1475, 0.462, 0.7652], ["O", 0.6168, 0.9919, 0.3568], ["O", 0.4653, 0.8126, 0.4332], ["Mg", 0.0538, 0.3798, 0.3802], ["Mg", 0.5109, 0.8029, 0.3599], ["O", 0.8493, 0.0349, 0.8087], ["O", 0.5301, 0.8284, 0.6448], ["Mg", 0.6052, 0.4524, 0.5601], ["O", 0.937, 0.5098, 0.4433], ["Mg", 0.5737, 0.2191, 0.4656], ["Mg", 0.4367, 0.3807, 0.4662], ["O", 0.777, 0.858, 0.7116], ["Nb", 0.6545, 0.6998, 0.745], ["Mg", 0.1746, 0.3422, 0.2945], ["O", 0.7748, 0.7523, 0.8017], ["O", 0.5917, 0.6205, 0.6782], ["O", 0.0335, 0.7298, 0.7579], ["Mg", 0.8089, 0.5324, 0.4766], ["O", 0.6155, 0.9724, 0.5365], ["Mg", 0.5214, 0.7153, 0.4771], ["O", 0.3761, 0.9102, 0.5653], ["O", 0.5256, 0.2435, 0.7995], ["O", 0.7772, 0.0141, 0.614], ["O", 0.0515, 0.2694, 0.7512], ["O", 0.4386, 0.353, 0.5377], ["Mg", 0.1004, 0.5336, 0.4657], ["Mg", 0.8761, 0.2922, 0.7404], ["O", 0.7125, 0.7716, 0.4708], ["Mg", 0.4117, 0.0464, 0.8124], ["Mg", 0.7757, 0.5583, 0.2807], ["O", 0.2936, 0.2292, 0.4356], ["O", 0.1396, 0.2537, 0.5342], ["Mg", 0.9276, 0.065, 0.7372], ["H", 0.4143, 0.1826, 0.2464], ["H", 0.3217, 0.4103, 0.2178], ["H", 0.9215, 0.5486, 0.2034], ["H", 0.8003, 0.2168, 0.224], ["H", 0.4343, 0.6214, 0.8962], ["H", 0.991, 0.8196, 0.902], ["H", 0.7508, 0.2599, 0.897], ["H", 0.0652, 0.6329, 0.9078]]}, "structure_after_r2scan": {"lattice_angstrom": [[12.271, 0.0, 0.0], [-6.135, 10.627, 0.0], [0.0, 0.0, 25.851]], "sites_fractional": [["Mo", 0.2493, 0.7444, 0.0612], ["Te", 0.9181, 0.4113, 0.9924], ["Te", 0.9146, 0.4071, 0.1277], ["Mo", 0.4128, 0.0776, 0.0608], ["Te", 0.083, 0.746, 0.9924], ["Te", 0.0833, 0.7478, 0.1298], ["Mo", 0.2458, 0.2417, 0.0593], ["Te", 0.9142, 0.9123, 0.9904], ["Te", 0.9135, 0.9115, 0.1289], ["Mo", 0.4164, 0.5787, 0.059], ["Te", 0.0824, 0.2459, 0.9892], ["Te", 0.0822, 0.2427, 0.1304], ["Mo", 0.5817, 0.9094, 0.0593], ["Te", 0.2476, 0.578, 0.9917], ["Te", 0.2517, 0.5781, 0.1307], ["Mo", 0.5842, 0.4092, 0.0588], ["Te", 0.248, 0.0775, 0.9894], ["Te", 0.2457, 0.0778, 0.1299], ["Mo", 0.7467, 0.7432, 0.0594], ["Te", 0.4158, 0.4091, 0.9898], ["Te", 0.4166, 0.4099, 0.1268], ["Mo", 0.9154, 0.0803, 0.0594], ["Te", 0.5817, 0.7437, 0.9888], ["Te", 0.5813, 0.7434, 0.1295], ["Mo", 0.7446, 0.241, 0.0592], ["Te", 0.4138, 0.9111, 0.9906], ["Te", 0.4164, 0.9114, 0.1301], ["Mo", 0.9156, 0.5792, 0.061], ["Te", 0.5785, 0.2407, 0.9893], ["Te", 0.5812, 0.2438, 0.1298], ["Mo", 0.0818, 0.9133, 0.0599], ["Te", 0.7507, 0.5773, 0.9895], ["Te", 0.7462, 0.5772, 0.1291], ["Mo", 0.0859, 0.4104, 0.0612], ["Te", 0.7474, 0.0773, 0.9892], ["Te", 0.7468, 0.0756, 0.1286], ["O", 0.1327, 0.8953, 0.2811], ["Mg", 0.6403, 0.6289, 0.4174], ["O", 0.7785, 0.6207, 0.7224], ["O", 0.3127, 0.4327, 0.2496], ["Mg", 0.2691, 0.2623, 0.5757], ["Mg", 0.0428, 0.1206, 0.3635], ["Nb", 0.7515, 0.1063, 0.3914], ["O", 0.6088, 0.472, 0.8744], ["O", 0.8541, 0.2402, 0.2519], ["O", 0.3869, 0.7552, 0.8708], ["O", 0.5119, 0.4848, 0.774], ["Mg", 0.0703, 0.0558, 0.5277], ["N", 0.7178, 0.2327, 0.4086], ["Mg", 0.7098, 0.0646, 0.7959], ["N", 0.9123, 0.7926, 0.6367], ["Mg", 0.0969, 0.2489, 0.4581], ["O", 0.6861, 0.4246, 0.612], ["Mg", 0.2066, 0.8113, 0.7298], ["Mg", 0.2236, 0.5643, 0.8718], ["Mg", 0.8889, 0.9024, 0.8303], ["Mg", 0.6867, 0.3759, 0.3803], ["O", 0.8937, 0.9152, 0.3611], ["O", 0.0223, 0.9681, 0.7737], ["O", 0.0534, 0.821, 0.412], ["N", 0.0105, 0.4776, 0.7436], ["Mg", 0.8068, 0.168, 0.6394], ["Mg", 0.522, 0.9671, 0.6066], ["O", 0.907, 0.1751, 0.3516], ["O", 0.7829, 0.9156, 0.2686], ["O", 0.7672, 0.3657, 0.717], ["O", 0.1352, 0.9424, 0.4982], ["O", 0.4509, 0.0348, 0.4603], ["O", 0.7148, 0.3457, 0.5023], ["O", 0.8874, 0.6878, 0.5105], ["O", 0.4561, 0.5352, 0.439], ["Mg", 0.9227, 0.4172, 0.8477], ["O", 0.1814, 0.0707, 0.3548], ["O", 0.9876, 0.3197, 0.641], ["Nb", 0.4014, 0.7904, 0.8023], ["O", 0.1019, 0.7683, 0.5648], ["O", 0.0157, 0.0775, 0.6747], ["Mg", 0.3126, 0.4958, 0.3921], ["O", 0.2759, 0.1472, 0.7404], ["Nb", 0.8699, 0.5356, 0.7453], ["O", 0.6351, 0.7425, 0.3606], ["N", 0.2028, 0.6623, 0.6327], ["Mg", 0.3894, 0.4516, 0.6728], ["O", 0.257, 0.2879, 0.6494], ["Mg", 0.4646, 0.525, 0.2925], ["N", 0.8353, 0.2112, 0.5514], ["Mg", 0.1881, 0.0956, 0.6654], ["O", 0.0703, 0.6477, 0.3339], ["O", 0.9159, 0.559, 0.2371], ["Mg", 0.0332, 0.8756, 0.3439], ["O", 0.8861, 0.7225, 0.3127], ["Mg", 0.7701, 0.6154, 0.8529], ["N", 0.1966, 0.7322, 0.4846], ["Nb", 0.3328, 0.658, 0.6702], ["O", 0.081, 0.3954, 0.8435], ["Mg", 0.1694, 0.0711, 0.2717], ["Mg", 0.5607, 0.6971, 0.617], ["N", 0.783, 0.0541, 0.4575], ["O", 0.3306, 0.82, 0.3466], ["Mg", 0.0834, 0.7465, 0.8269], ["O", 0.9508, 0.7822, 0.8656], ["O", 0.7392, 0.5466, 0.4106], ["O", 0.2693, 0.8497, 0.8026], ["Mg", 0.924, 0.8119, 0.7259], ["O", 0.8063, 0.4514, 0.3249], ["Mg", 0.8889, 0.1061, 0.277], ["Nb", 0.7647, 0.7905, 0.3119], ["O", 0.1911, 0.5592, 0.4], ["O", 0.2543, 0.6092, 0.7987], ["O", 0.8276, 0.2415, 0.8149], ["Mg", 0.6607, 0.3579, 0.8461], ["O", 0.0265, 0.0685, 0.4427], ["Mg", 0.0441, 0.4956, 0.6617], ["Mg", 0.2782, 0.7381, 0.4176], ["O", 0.0762, 0.608, 0.8734], ["Mg", 0.9135, 0.4124, 0.2803], ["O", 0.66, 0.6406, 0.5792], ["O", 0.1174, 0.5135, 0.5423], ["O", 0.3133, 0.2931, 0.8152], ["O", 0.0679, 0.1517, 0.2822], ["O", 0.4903, 0.3298, 0.6934], ["O", 0.7741, 0.0994, 0.7165], ["Mg", 0.4457, 0.899, 0.4994], ["Mg", 0.9156, 0.6111, 0.3759], ["Nb", 0.2399, 0.6898, 0.5556], ["Mg", 0.2422, 0.9597, 0.5602], ["O", 0.4088, 0.3541, 0.331], ["Nb", 0.1735, 0.1088, 0.8108], ["O", 0.0029, 0.3433, 0.4523], ["O", 0.1673, 0.3181, 0.3775], ["O", 0.2527, 0.0407, 0.8453], ["O", 0.3658, 0.5294, 0.8861], ["O", 0.5234, 0.9727, 0.8035], ["Nb", 0.3665, 0.2138, 0.3714], ["N", 0.2491, 0.494, 0.7072], ["O", 0.5189, 0.3058, 0.4156], ["Mg", 0.0603, 0.7209, 0.2645], ["Mg", 0.0352, 0.3299, 0.564], ["Mg", 0.717, 0.2983, 0.5739], ["Mg", 0.7482, 0.6053, 0.6445], ["O", 0.1697, 0.8933, 0.6719], ["O", 0.4157, 0.0941, 0.3523], ["Mg", 0.8453, 0.9272, 0.4384], ["Mg", 0.6766, 0.9272, 0.6856], ["Nb", 0.7756, 0.0399, 0.5361], ["Mg", 0.4511, 0.4547, 0.8506], ["O", 0.1918, 0.0757, 0.587], ["O", 0.6513, 0.6179, 0.2785], ["O", 0.0698, 0.1248, 0.8572], ["Mg", 0.3103, 0.9586, 0.3011], ["Mg", 0.8308, 0.2773, 0.4771], ["O", 0.3897, 0.7057, 0.5314], ["Mg", 0.7871, 0.7611, 0.5331], ["O", 0.3376, 0.1043, 0.254], ["O", 0.8858, 0.9537, 0.5423], ["O", 0.9473, 0.5855, 0.6569], ["O", 0.3463, 0.7768, 0.7239], ["O", 0.6338, 0.161, 0.6273], ["N", 0.8303, 0.5087, 0.8142], ["Nb", 0.2103, 0.6302, 0.3148], ["O", 0.3705, 0.6104, 0.3284], ["O", 0.7648, 0.3301, 0.8967], ["Mg", 0.1552, 0.0209, 0.4316], ["Mg", 0.6272, 0.3002, 0.6688], ["Nb", 0.4347, 0.2986, 0.7611], ["Mg", 0.9699, 0.2045, 0.8307], ["Mg", 0.9051, 0.9556, 0.6245], ["Nb", 0.0398, 0.7546, 0.6341], ["Mg", 0.4651, 0.9864, 0.3911], ["O", 0.2134, 0.695, 0.252], ["Nb", 0.0543, 0.7602, 0.4816], ["O", 0.0862, 0.4432, 0.3046], ["O", 0.387, 0.5737, 0.6217], ["Mg", 0.1005, 0.2685, 0.6781], ["O", 0.5255, 0.7372, 0.7715], ["Nb", 0.1364, 0.4493, 0.7676], ["O", 0.6071, 0.9789, 0.3567], ["O", 0.4548, 0.8029, 0.433], ["Mg", 0.0402, 0.3717, 0.3782], ["Mg", 0.5007, 0.7899, 0.3601], ["O", 0.8384, 0.0224, 0.8117], ["O", 0.5172, 0.8204, 0.6486], ["Mg", 0.5759, 0.4588, 0.5718], ["O", 0.9656, 0.5759, 0.4462], ["Mg", 0.571, 0.209, 0.4614], ["Mg", 0.4265, 0.3684, 0.4656], ["O", 0.7626, 0.842, 0.7173], ["Nb", 0.6344, 0.6786, 0.7497], ["Mg", 0.1692, 0.3343, 0.2952], ["O", 0.7454, 0.7291, 0.8088], ["O", 0.5761, 0.607, 0.6813], ["O", 0.024, 0.7222, 0.7529], ["Mg", 0.8017, 0.5215, 0.4773], ["O", 0.6013, 0.9561, 0.5401], ["Mg", 0.5073, 0.7045, 0.4773], ["O", 0.359, 0.8957, 0.5678], ["O", 0.5146, 0.2277, 0.7999], ["O", 0.7675, 0.9961, 0.6175], ["O", 0.0426, 0.2553, 0.7543], ["O", 0.4282, 0.3479, 0.5378], ["Mg", 0.088, 0.5256, 0.4665], ["Mg", 0.8616, 0.2809, 0.7415], ["O", 0.6978, 0.765, 0.4695], ["Mg", 0.3988, 0.0328, 0.815], ["Mg", 0.7742, 0.5588, 0.2789], ["O", 0.2879, 0.2088, 0.4362], ["O", 0.122, 0.2426, 0.5331], ["Mg", 0.9172, 0.054, 0.7397], ["H", 0.4159, 0.1818, 0.2514], ["H", 0.3172, 0.3941, 0.2179], ["H", 0.9166, 0.5512, 0.2], ["H", 0.7984, 0.2167, 0.2226], ["H", 0.425, 0.6184, 0.8905], ["H", 0.9825, 0.8088, 0.9002], ["H", 0.7538, 0.2472, 0.8915], ["H", 0.0536, 0.6245, 0.9071]]}, "definitions": "The barrier for holes is the channel's valence edge less the insulator's, and that for electrons is the insulator's conduction edge less the channel's. By our own rule, the glass's valence edge passes over one filled level for every 20 anions, which in oxides usually puts it 0.2 to 0.7 eV under the highest, and with nitrogen can put it further. Its conduction edge passes over up to as many empty levels that are spread over fewer than ten atoms.", "run_times": ["r²SCAN and HSE06 on the channel in our DFT code, 2 runs (3 to 12 atoms): 17 to 235 s each on 16 vCPUs (AMD EPYC, Intel Xeon).", "melt, quench and vibrations of the glass with PET-MAD, 6 runs (123 atoms): 2,647 to 3,826 s each on 4 vCPUs (AMD EPYC).", "r²SCAN relaxation of the glass in our DFT code, 6 runs (123 atoms): 185 to 620 s each on 16 vCPUs (AMD EPYC).", "levels of the glass in our DFT code, once with HSE06 and twice with dielectric-dependent PBE0, 6 runs (123 atoms): 442 to 707 s each on 16 vCPUs (AMD EPYC, Intel Xeon).", "melt and quench of the film with PET-MAD, 16 runs (180 atoms): 2,513 to 4,135 s each on 4 vCPUs (AMD EPYC).", "relaxation of the sheet on the film with PET-MAD and D3, 16 runs (216 atoms): 531 to 1,102 s each on 4 vCPUs (AMD EPYC).", "r²SCAN+rVV10 relaxation of the stack in our DFT code, 16 runs (216 atoms): 117 to 343 s each on 16 vCPUs (AMD EPYC, Intel Xeon)."]}